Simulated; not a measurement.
{"formula": "Rh2NbIn", "space_group": "Fm-3m", "property": "plasma frequency and Fermi velocity", "method": {"name": "r²SCAN", "program": "The DFT code and BoltzTraP2 26.3.1", "known_error": "In our tests on 28 metals, its plasma frequencies missed the measured ones by 13% in the median and were mostly too high, most of all in the magnets Fe and FeSn, at 1.7 and 2.6 times the measured."}, "notes": ["BoltzTraP2 interpolated the bands from 120 irreducible k-points. The sums over the Fermi surface are at 300 K, without spin–orbit coupling. The plasma frequency is Drude's, unscreened. All electrons are taken to have one mean free path λ, which isn't calculated. Correlations that make electrons heavier are left out.", "These are the figures of the magnetic order that is given, and can change much with that order."], "caution": "The crystal's structure or ground state is in some doubt; see the notes after the results.", "structure": {"cell": {"a": 6.384}, "sites": [["Rh", "8c", 0.25, 0.25, 0.25], ["Nb", "4a", 0, 0, 0], ["In", "4b", 0.5, 0.5, 0.5]], "relaxed_in": "r²SCAN", "starting_structure": "a calculated one from the Alexandria database"}, "values": {"plasma_frequency_eV": 3.51, "rms_fermi_velocity_1e5_m_per_s": 2.9, "resistivity_times_mean_free_path_1e-16_ohm_m2": 12.2, "spin_polarisation_of_current_percent": 24}, "ground_state": {"method": "r²SCAN", "program": "dft", "energy_above_hull_meV_per_atom": 80, "magnetic_order": "ferromagnetic"}, "notes_on_the_results": {"notes": ["The mean plasma frequency is 2.77 eV for the majority spin and 2.16 eV for the minority spin, which add in squares. In these sums the two spins have 0.50 and 0.41 states per eV and atom, with root-mean-square velocities of 3.10 and 2.65 × 10⁵ m/s. With one relaxation time, the current's spin polarisation is 24%, in favour of the majority spin.", "The remaining notes are on the crystal's structure and ground state.", "The crystal lies 80 meV per atom above another structure of this formula, one from OQMD in space group I4/mmm.", "DFT often gives a metal weak moments that the real one lacks, so this one's may not be real.", "The ground state leaves out spin–orbit coupling, which is strong on Rh, and can change or remove the moments, and with them the order and any gap."]}, "run_times": {"this_property": ["r²SCAN single point with band energies, 2 runs (4 atoms, 15×15×15 k-mesh, spin-polarised): 15 s (bands at 47 k-points) and 18 s (bands at 120 k-points) on 4 vCPUs (AMD EPYC).", "r²SCAN single point with band energies (4 atoms, 15×15×15 k-mesh, bands at 320 k-points, spin-polarised): 10 s on 16 vCPUs (Intel Xeon).", "BoltzTraP2, band interpolation and Boltzmann transport, 2 runs (4 atoms, 12 bands): 8 s (47 irreducible k-points) and 8 s (120 irreducible k-points) on 4 vCPUs (AMD EPYC).", "Together these used 5.9 vCPU-minutes."]}}